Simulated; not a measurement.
{"formula": "Pd8Sn2Te", "space_group": "I4/mmm", "property": "orbital make-up of the electronic states", "method": {"name": "r²SCAN, with Löwdin's projections of the states", "program": "our DFT code", "known_error": "In our tests on 61 crystals, our DFT code and VASP agreed within 0.05 eV on a centre and 1 point on a share nine times in ten, but another choice of orbitals often changes a share by 10 to 60% of itself, and typically moves a centre by 0.1 eV, or by 0.3 for an early metal's d and 0.7 for a metal's p."}, "notes": ["Our DFT code projects the states on free atoms' orbitals, made orthogonal by Löwdin's method, and our own script averages over energy, so counts and shares are approximate.", "A shell's centre is the mean energy of the middle 80% of its filled states, over all its element's atoms, and its marks are the means around their 10% and 90% points. Its count includes its share of the bonds, so a formally empty shell has one too.", "Energies are from the Fermi level, and states are counted down to −12 eV, or −17 for Sn 5s, Sn 5p, Te 5s and Te 5p. A shell may have gaps between its marks, so its centre is a mean and needn't be a level. Weight in a distant band can pull a mark far out, and the centre too.", "Densities of states are of both spins, and are converged to about 5%, except beside narrow peaks and in dips. Those at the Fermi level are averaged over about 0.1 eV, so beside a steep edge they take in its tail.", "The rest of the states lies in shells that aren't named, such as most elements' outer s, or in no orbital, as between the atoms. Most metals' empty p shells aren't projected on, so their neighbours' counts and shares take in part of that weight.", "These states are calculated without spin–orbit coupling, which would split Sn 5p and Te 5p."], "values": {"filled_shells": {"Pd 4d": {"electrons_per_atom": 9.4, "centre_eV": -3.03, "lower_mark_eV": -5.0, "upper_mark_eV": -1.3}, "Sn 5s": {"electrons_per_atom": 1.4, "centre_eV": -8.11, "lower_mark_eV": -9.6, "upper_mark_eV": -1.8}, "Sn 5p": {"electrons_per_atom": 2.5, "centre_eV": -4.13, "lower_mark_eV": -5.9, "upper_mark_eV": -0.8}, "Te 5s": {"electrons_per_atom": 1.7, "centre_eV": -12.94, "lower_mark_eV": -13.5, "upper_mark_eV": -6.7}, "Te 5p": {"electrons_per_atom": 4.0, "centre_eV": -4.95, "lower_mark_eV": -6.6, "upper_mark_eV": -1.1}}, "states_at_the_fermi_level_per_eV_per_atom": 0.4, "mean_states_per_eV_per_atom_in_ranges_from_the_fermi_level": {"−1.5 to 0 eV": 0.68, "−0.3 to 0 eV": 0.44, "0 to 0.3 eV": 0.39, "0 to 1.5 eV": 0.39}, "shares_at_the_fermi_level_percent": {"Pd 4d": 55, "Sn 5p": 16, "Te 5p": 15, "Sn 5s": 3, "Te 5s": 1, "the rest": 10}, "states_at_the_fermi_level_per_eV_per_atom_of_its_element": {"Pd 4d": 0.3, "Sn 5s": 0.067, "Sn 5p": 0.35, "Te 5s": 0.034, "Te 5p": 0.67}}, "structure": {"cell": {"a": 4.05, "c": 22.823}, "sites": [["Pd", "4d", 0, 0.5, 0.25], ["Pd", "4e", 0, 0, 0.1622], ["Pd", "8g", 0, 0.5, 0.0777], ["Sn", "4e", 0, 0, 0.3335], ["Te", "2a", 0, 0, 0]], "relaxed_in": "r²SCAN", "starting_structure": "a calculated one from the Alexandria database"}, "ground_state": {"method": "r²SCAN", "program": "our DFT code", "energy_above_hull_meV_per_atom": 26, "magnetic_order": "none"}, "notes_on_the_results": {"notes": ["Within 1.5 eV of the Fermi level the density of states, per eV and atom and averaged over about 0.1 eV, is highest (1.42) at the lower end of that range. Within 1.5 eV of the Fermi level it is lowest (0.28) at the upper end of that range."]}, "run_times": {"this_property": ["Our DFT code, r²SCAN single point with density of states (11 atoms, 9×9×9 k-mesh, 17×17×17 k-mesh for the density of states): 36 s on 16 vCPUs (AMD EPYC)."]}}